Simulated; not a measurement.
{"formula": "BaPd2Cu3", "space_group": "P6/mmm", "property": "relaxed structure and formation energy", "method": {"name": "r²SCAN", "program": "dft", "known_error": "On alloys and other crystals with few anions or none in our tests, it missed measured formation enthalpies by 0.05 eV per atom and volumes by 1.5% on average. Its competing phases and elements may have used any of our builds. Put on one zero, their energies agreed within 0.13 meV per atom in nine of ten, but about one magnetic run in fifty ended in another state."}, "notes": ["A learned potential took the relaxation's first steps, and DFT finished it. No distortion of lower symmetry was looked for, except any that an order of spins or orbitals brings, so the crystal may be unstable against one.", "The hull is built from a list of measured and predicted phases of these elements, in the same method. Most of those were relaxed by a learned potential and then loosely by DFT, which in a few left the potential's cell as it was.", "In our tests the cohesive energies of 22 transition metals missed by 0.4 eV per atom on average, and a compound carries its elements' errors in proportion.", "The states at the Fermi level are averaged over about 0.1 eV.", "The formation energy is relative to bcc Ba, fcc Pd (ferromagnetic in r²SCAN, unlike the real metal; the moments lower that metal by about 10 meV per Pd atom) and fcc Cu.", "Our list of phases has no other structure of this formula, so none was compared."], "structure": {"cell": {"a": 5.409, "c": 4.181}, "sites": [["Ba", "1a", 0, 0, 0], ["Pd", "2c", "1/3", "2/3", 0], ["Cu", "3g", 0.5, 0, 0.5]], "relaxed_in": "r²SCAN", "before_relaxation": {"source": "a calculated one from the Alexandria database", "space_group": "P6/mmm", "cell": {"a": 5.493, "c": 4.219}, "sites": [["Ba", "1a", 0, 0, 0], ["Pd", "2c", "1/3", "2/3", 0], ["Cu", "3g", 0.5, 0, 0.5]]}}, "values": {"formation_energy_eV_per_atom": -0.236, "energy_above_hull_meV_per_atom": 88, "cohesive_energy_eV_per_atom": 3.89, "band_gap_eV": 0.0, "states_at_fermi_level_per_eV_per_atom": 0.29, "unenhanced_sommerfeld_coefficient_mJ_per_K2_per_mol_of_atoms": 0.68, "density_g_per_cm3": 8.48, "volume_Å3_per_atom": 17.65, "magnetic_order": "none", "dimensions_of_bonding": 3, "is_polar": false, "nearest_neighbours_Å": {"Pd–Cu": 2.61, "Ba–Pd": 3.12}, "neighbours": {"Ba": "6 Pd at 3.12 Å and 12 Cu at 3.42 Å", "Pd": "6 Cu at 2.61 Å, 3 Ba at 3.12 Å and 3 Pd at 3.12 Å", "Cu": "4 Pd at 2.61 Å, 4 Cu at 2.70 Å and 4 Ba at 3.42 Å [icosahedron]"}, "lowest_mixture_of_other_formulas": [{"formula": "BaPd2", "space_group": "Fd-3m", "share_of_atoms": 0.5, "formation_energy_eV_per_atom": -0.648, "structure_is_from": "the Materials Project"}, {"formula": "Cu", "share_of_atoms": 0.5}], "energy_above_that_mixture_meV_per_atom": 88}, "notes_on_the_results": {"notes": ["No lower state came from starting with parallel spins."]}, "run_times": {"relaxation_and_ground_state": ["The learned potential PET-MAD, first guess at the structure, which DFT may not use (6 atoms): 10 s on 4 vCPUs (AMD EPYC).", "r²SCAN single point, 5 runs (6 atoms): from 5 s (150 k-points, spin-polarised) to 12 s (972 k-points) on 4 vCPUs, summing to 42 s.", "r²SCAN relaxation (6 atoms, 441 k-points, 5 steps): 9 s on 4 vCPUs (AMD EPYC).", "r²SCAN relaxation (6 atoms, 972 k-points, 4 steps): 10 s on 16 vCPUs (AMD EPYC).", "r²SCAN single point with band energies (6 atoms, 640 k-points, bands at 171 k-points): 18 s on 4 vCPUs (AMD EPYC).", "Together these used 7.9 vCPU-minutes."]}}